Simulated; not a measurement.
{"formula": "Na2Ga2Te3S", "space_group": "C2", "property": "relaxed structure and formation energy", "method": {"name": "r²SCAN+rVV10", "program": "dft"}, "notes": ["The values with spin–orbit coupling rest on a further run, with no atom moved. All the others leave it out.", "The hull is built from a list of measured and predicted phases of these elements, in the same method. Most of those were relaxed by a learned potential and then loosely by DFT, which in a few left the potential's cell as it was.", "A label such as Te1 counts that element's sites, in the structure's order.", "The formation energy is relative to bcc Na, α-Ga, trigonal Te and orthorhombic S₈.", "Our list of phases has no other structure of this formula, so none was compared.", "The gap in r²SCAN+rVV10 is typically 20 to 30% too narrow, by our tests.", "With spin–orbit coupling a gap in r²SCAN+rVV10 is usually too narrow, so it needn't be nearer the real one than the gap without."], "structure": {"cell": {"a": 11.652, "b": 7.056, "c": 6.863, "beta": 122.41}, "sites": [["Na", "4c", 0.0916, 0, 0.8265], ["Ga", "4c", 0.1191, 0.5422, 0.384], ["Te", "2a", 0, 0.3455, 0], ["Te", "4c", 0.2484, 0.2881, 0.7056], ["S", "2b", 0, 0.7151, 0.5]], "relaxed_in": "r²SCAN+rVV10", "before_relaxation": {"source": "a calculated one from the Open Quantum Materials Database", "space_group": "C2", "cell": {"a": 12.654, "b": 6.78, "c": 6.675, "beta": 118.9}, "sites": [["Na", "4c", 0.1089, 0, 0.8384], ["Ga", "4c", 0.118, 0.5446, 0.3842], ["Te", "2a", 0, 0.34, 0], ["Te", "4c", 0.249, 0.2891, 0.7077], ["S", "2b", 0, 0.7212, 0.5]]}}, "values": {"formation_energy_eV_per_atom": -0.789, "energy_above_hull_meV_per_atom": 22, "cohesive_energy_eV_per_atom": 3.15, "band_gap_eV": 2.24, "gap_is_direct": true, "least_direct_gap_eV": 2.24, "density_g_per_cm3": 4.18, "volume_Å3_per_atom": 29.78, "magnetic_order": "none", "formation_energy_with_spin_orbit_eV_per_atom": -0.784, "band_gap_with_spin_orbit_eV": 2.12, "least_direct_gap_with_spin_orbit_eV": 2.12, "dimensions_of_bonding": 3, "is_polar": true, "nearest_neighbours_Å": {"Ga–S": 2.29, "Ga–Te": 2.61, "Na–S": 2.76}, "neighbours": {"Na": "1 S at 2.76 Å, 4 Te (3 at 3.10 to 3.14 and 1 at 3.92 Å), 1 Na at 3.79 Å and 1 Ga at 3.84 Å [1 more Te at 4.20 Å]", "Ga": "1 S at 2.29 Å and 3 Te (2 at 2.61 and 1 at 2.62 Å) [GaSTe₃ tetrahedron, angles 100 to 123°]", "Te1": "2 Ga at 2.62 Å (116° apart) and 2 Na at 3.14 Å", "Te2": "2 Ga at 2.61 Å (114° apart) and 3 Na (1 at 3.10, 1 at 3.13 and 1 at 3.92 Å)", "S": "2 Ga at 2.29 Å (116° apart) and 2 Na at 2.76 Å"}, "shortest_distances_of_other_pairs_Å": {"Ga–Ga": 3.87}, "lowest_mixture_of_other_formulas": [{"formula": "NaGaTe2", "space_group": "I4/mcm", "share_of_atoms": 0.75, "formation_energy_eV_per_atom": -0.706, "structure_is_from": "the Materials Project"}, {"formula": "NaGaS2", "space_group": "I-42d", "share_of_atoms": 0.25, "formation_energy_eV_per_atom": -1.128, "structure_is_by_analogy": true}], "energy_above_that_mixture_meV_per_atom": 22}, "notes_on_the_results": {"notes": ["DFT reaches this structure both by itself and after a learned potential has taken the relaxation's first steps. No distortion of lower symmetry was looked for, except any that an order of spins or orbitals brings, so the crystal may be unstable against one.", "Through its 4 Te and 1 S, Na shares a face with 1 Na, an edge with 1 Ga, and corners with 5 Na (Na–S/Te–Na 87 to 150°) and 8 Ga. Through its 3 Te and 1 S, Ga shares an edge with 1 Na, and corners with 8 Na and 4 Ga (Ga–S/Te–Ga 114 to 116°).", "No moments survive from a start with parallel spins.", "The band gap is direct, at Γ."], "on_the_method": {"known_error": "On compounds with a large volume per atom in our tests, it missed measured formation enthalpies by 0.06 eV per atom and volumes by 1.7% on average. Its competing phases and elements may have used any of our builds. Put on one zero, their energies agreed within 0.13 meV per atom in nine of ten, but about one magnetic run in fifty ended in another state."}}, "run_times": {"relaxation_and_ground_state": ["The learned potential PET-MAD, first guess at the structure, which DFT may not use (8 atoms): 11 s on 4 vCPUs (AMD EPYC).", "r²SCAN+rVV10 single point, 4 runs (8 atoms): from 9 s (3×3×3 k-mesh) to 32 s (48 k-points, spin-polarised) on 4 vCPUs (Intel Xeon), summing to 94 s.", "r²SCAN+rVV10 relaxation (8 atoms, 48 k-points, 6 steps): 11 s on 16 vCPUs (Intel Xeon).", "r²SCAN+rVV10 relaxation, 2 runs (8 atoms, 3×3×3 k-mesh): 10 s (2 steps) and 20 s (6 steps) on 4 vCPUs (Intel Xeon).", "r²SCAN+rVV10 single point with band energies (8 atoms, 48 k-points, bands at 68 k-points): 12 s on 16 vCPUs (Intel Xeon).", "r²SCAN+rVV10 single point with band energies (8 atoms, 48 k-points, bands at 5 k-points): 17 s on 4 vCPUs (Intel Xeon).", "r²SCAN+rVV10+SOC single point with band energies, 2 runs (8 atoms, 3×3×3 k-mesh): 12 s (with a search for the band edges over many further k-points) and 13 s (bands at 10 k-points) on 16 vCPUs (Intel Xeon).", "Together these used 23 vCPU-minutes."]}}